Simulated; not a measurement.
{"formula": "Y4O4Se3", "space_group": "Amm2", "property": "dielectric response", "method": {"name": "r²SCAN perturbation theory, at 0 K", "program": "dft", "known_error": "In our tests against measurements, in r²SCAN, electronic permittivities of main-group and closed-shell compounds were typically 4% too high (65 crystals), and static ones from 20 to 40 were 16% off (20, mostly measured at room temperature)."}, "notes": ["The indices and the reflectance, at normal incidence, hold well below the gap and above the vibrations, and the polarisability is by Clausius and Mossotti's relation. A single permittivity is a mean over directions, and the single index and the reflectance follow from the mean electronic permittivity. The principal indices are listed lowest first, and the birefringence is their spread.", "Tensors have x along a and y in the plane of a and b, and a Born tensor is that of the atom at its site's listed position, with a row for each direction of the field. An element's sites are numbered in the structure's order.", "The listed frequencies are harmonic, at Γ and transverse, with each degenerate set given once. Stability away from Γ wasn't calculated.", "The static permittivity is for a cell that keeps its shape, so it leaves out any part from a piezoelectric strain.", "The remaining notes are on the crystal's structure and ground state.", "The gap in r²SCAN is typically 20 to 30% too narrow, by our tests."], "caution": "Some of these results are doubtful; see the notes after them.", "values": {"static_permittivity": 23.4, "electronic_permittivity": 7.73, "ionic_permittivity": 15.6, "refractive_index": 2.78, "principal_refractive_indices": [2.187, 2.329, 3.603], "birefringence": 1.416, "reflectance_below_the_gap": 0.222, "electronic_polarisability_Å3_per_formula_unit": 32.7, "static_permittivity_tensor": [[39.6, 0, 0], [0, 18.7, 0], [0, 0, 11.8]], "electronic_permittivity_tensor": [[13.0, 0, 0], [0, 5.43, 0], [0, 0, 4.78]], "born_charges_e": [{"site": "Y1", "mean": 4.11, "tensor": [[4.11, 0, 0], [0, 4.41, 0], [0, 0, 3.81]]}, {"site": "Y2", "mean": 3.76, "tensor": [[3.13, 0, 0], [0, 4.34, 0], [0, 0, 3.8]]}, {"site": "Y3", "mean": 4.01, "tensor": [[4.04, 0, -0.14], [0, 4.36, 0], [-0.26, 0, 3.63]]}, {"site": "O1", "mean": -2.76, "tensor": [[-2.6, 0, 0], [0, -3.08, 0], [0, 0, -2.61]]}, {"site": "O2", "mean": -2.69, "tensor": [[-2.8, 0, 0], [0, -2.79, 0], [0, 0, -2.47]]}, {"site": "O3", "mean": -2.75, "tensor": [[-2.89, 0, 0.41], [0, -2.84, 0], [0.26, 0, -2.53]]}, {"site": "Se1", "mean": -3.47, "tensor": [[-6.18, 0, 0], [0, -2.41, 0], [0, 0, -1.83]]}, {"site": "Se2", "mean": -0.73, "tensor": [[1.01, 0, 1.04], [0, -1.76, 0], [-0.15, 0, -1.45]]}], "infrared_active_frequencies_cm-1": [54, 60, 101, 107, 108, 136, 140, 146, 156, 159, 169, 174, 228, 231, 231, 247, 331, 349, 362, 367, 369, 431, 447, 484, 501, 508, 527], "permittivity_that_each_adds": [5.09, 0.55, 0.05, 0.16, 2.14, 1.54, 0.8, 0.04, 0.18, 0.64, 0.0, 0.0, 0.02, 0.01, 0.07, 0.0, 1.5, 0.01, 1.56, 0.33, 0.06, 0.09, 0.75, 0.01, 0.0, 0.03, 0.0], "other_optical_frequencies_cm-1": [111, 151, 424], "highest_polar_longitudinal_frequency_cm-1": 553}, "structure": {"cell": {"a": 8.306, "b": 3.843, "c": 12.414}, "sites": [["Y", "2a", 0, 0, 0], ["Y", "2b", 0.5, 0, 0.016], ["Y", "4c", 0.2378, 0, 0.676], ["O", "2a", 0, 0, 0.5861], ["O", "2b", 0.5, 0, 0.6126], ["O", "4c", 0.2451, 0, 0.0816], ["Se", "2a", 0, 0, 0.3105], ["Se", "4c", 0.3521, 0, 0.3504]], "relaxed_in": "r²SCAN", "starting_structure": "a calculated one from the Alexandria database"}, "ground_state": {"method": "r²SCAN", "program": "dft", "energy_above_hull_meV_per_atom": 1, "magnetic_order": "none"}, "notes_on_the_results": {"notes": ["The k-mesh may be coarse for the vibrations. It wasn't refined further, since a small error in their forces would change the static permittivity by under 4%.", "Of the 15.6 that the ions add to the mean permittivity, 5.09 comes from the vibration at 54 cm⁻¹ (kinetic energy 65% Se and 29% Y), 2.14 from that at 108 cm⁻¹ (63% Se and 33% Y) and 1.56 from that at 362 cm⁻¹ (88% O and 12% Y). The polar vibrations' mean frequency, weighted by what each adds and taken over inverse squares, is 82 cm⁻¹.", "The lowest optical vibration's kinetic energy is 65% Se and 29% Y, and the highest one's 95% O."]}, "run_times": {"this_property": ["r²SCAN DFPT Γ-point phonons, permittivity and Born charges with their ground state (11 atoms, 96 k-points, 768-point k-mesh for the density and further k-points of its own for the field's response): 6.4 min on 16 vCPUs (Intel Xeon)."]}}